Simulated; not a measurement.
{"step": "chd* → cyclo[CH2CHCHCHCHCH]* + H*", "covered_by": "CH2CHCH2*, 3 in the cell, or 2.9 a nm²", "abbreviations": {"chd": "1,3-cyclohexadiene, C6H8"}, "face": "Ir(111)", "about": "Part of a network of reactions for the thermal atomic layer deposition of Ir on itself. The slab was cut from the crystal at rev-vdW-DF2's lattice (a = 3.859 Å), and is 11.1 Å thick, with its lowest 67% of atoms held. In rev-vdW-DF2's tests of this slab with Cl, CO and an adatom, a finer k-mesh than the energies' moved an energy of adsorption by up to 0.02 eV (1.0%), a wider cell (where the site was the same) by 0.05 eV (2.3%), and more held layers by 0.06 eV (2.9%), where the percentages are of those energies' mean size.", "method": "Plane-wave PAW DFT in our DFT code. rev-vdW-DF2 made the structures and vibrations, from starts that learned potentials proposed, and r²SCAN+rVV10, optB88-vdW and RPBE are single points on those structures. optB88-vdW is close kin to rev-vdW-DF2, so their agreement shows little. RPBE has no dispersion, so it binds large fragments too weakly, to the slab and to each other. A star marks what is adsorbed. Energies are electronic, with no zero-point energy unless they say so. PET-MAD ran with D3 dispersion. The slab is Ir96, with its lowest 64 atoms held, in a cell of 1.03 nm² by 27.5 Å, with a dipole correction. Its k-mesh is 2×2 shifted for structures and 3×3 shifted for energies, which are extrapolated from a Gaussian smearing of 0.2 eV. Each energy had a search for lower electronic states. rev-vdW-DF2's also tested for a magnet, and the other methods have spin only where it found one. In a bond or a structure the slab's atoms are marked (s) and the layer's (l), and z is from the slab's highest atom under the layer alone. Atoms count as bonded within 1.22 times the sum of their covalent radii plus 0.1 Å, and hollows of different stacking aren't told apart. Wavenumbers are with the slab held still, so by the reduced mass the stretch of a bond to one of its atoms is too low, by up to about half where that atom is much the lighter. The layer is held still too, so the stretch of a heavy atom's bond to one of its light atoms can be several times too low. The layer's copies are spectators, and whatever the equation names is added to them. Every structure has that same count, which stay whole on the slab but are arranged anew, and its energy is taken against the layer alone, as its own search arranged it, which needn't be the lowest way. What is added can squeeze the spectators into the rest of a small cell, which can cost more than on a wide face at this coverage. Only a metal atom that is added, bare or in a complex, may bond to spectators, and not if one of its ligands is their like. Any other bond to one counts as another species, and so as another step. Whether such a layer would form, or last at a process's temperature, isn't tested here. Each reactant and product is at its lowest found, in a cell of its own with the whole layer.", "the_layer_alone_in_rev-vdW-DF2": {"copies_by_their_bonds": {"C to 1 Ir (×3)": 3}}, "search": "The learned potential PET-MAD began 18 scans and 40 guesses with the bonds half made, tried tops in 112 further arrangements of the spectators, and refined the lowest. DFT tried 2 of its lowest paths, and a lower one may exist. Moves between sites, of the spectators too, are taken to be faster than the step.", "known_errors": ["Against 15 barriers of small molecules on Ru, Rh, Ir and NiAl, derived from measurements (three are those of functionals that match molecular beams, one of them RPBE), the mean absolute error was 0.41 eV (46% of the mean size) in rev-vdW-DF2, 0.50 (55%) in r²SCAN+rVV10, 0.35 (39%) in optB88-vdW and 0.16 (18%) in RPBE. On average rev-vdW-DF2 put the 7 from the gas 0.56 eV (77%) too low, the 5 splittings on the surface 0.29 eV (31%) too low and the 3 recombinations 0.28 eV (22%) too high. In rev-vdW-DF2, 29 differences between them of over 0.2 eV (0.87 on average) were 58% off, and 86% had the right sign. So rev-vdW-DF2 missed our pass mark (0.2 eV and 25%, with differences under 50% off and 85% right in sign). RPBE met it. Trends between faces are barely tested. No measured case had a halogen, a precursor or a large ligand, or was on Mo or a silicide.", "That check is of clean faces. Among spectators only two values were checked, water's binding among O on Ru and CO's barrier to burning among O on Rh (with 0.44 of a layer, against the measured 0.5), and the mean absolute error was 0.18 eV (20% of the mean size) in rev-vdW-DF2, 0.33 (37%) in r²SCAN+rVV10, 0.18 (21%) in optB88-vdW and 0.27 (30%) in RPBE. These are too few for a pass.", "A lower arrangement may exist. A fragment that is no step's reactant has seldom had such a start.", "Of 161 random states and tops on covered faces, a search twice as long from another seed found one lower by over 0.1 eV for 29 (18%), by 1.12 eV at most, and only a higher one for 25. It found one for 1 of the 2 that had none.", "In 14 random cases with no spin in the narrower cells, VASP's r²SCAN+rVV10 gave the saddles' heights over their two ends within 0.008 eV of this program's on average (1.0% of their mean size), and 0.04 eV at worst."], "outcome": "The top is a saddle that was converged on DFT's forces, with a negative curvature along its mode. DFT relaxations from its two sides gave the structures before and after it. Those could stop at 0.05 eV/Å, so either may be a shelf and no true minimum.", "top_above_the_reactants_eV": {"covered": {"rev-vdW-DF2": 0.64, "r²SCAN+rVV10": 0.54, "optB88-vdW": 0.75, "RPBE": 0.78, "range": "0.24 eV, 35% of their mean size (0.21 eV without RPBE)"}, "clean": {"rev-vdW-DF2": 0.44, "r²SCAN+rVV10": 0.4, "optB88-vdW": 0.53, "RPBE": 0.56}}, "top_above_the_free_molecule_eV": {"covered": {"rev-vdW-DF2": -1.24, "r²SCAN+rVV10": -1.68, "optB88-vdW": -0.92, "RPBE": 1.54, "range": "3.22 eV, 239% of their mean size (0.76 eV without RPBE)", "signs": "differ, but only by RPBE's"}, "clean": {"rev-vdW-DF2": -2.09, "r²SCAN+rVV10": -2.56, "optB88-vdW": -1.85, "RPBE": -0.25}}, "rise_of_the_top_from_the_clean_face_eV": {"rev-vdW-DF2": 0.85, "r²SCAN+rVV10": 0.89, "optB88-vdW": 0.93, "RPBE": 1.79, "range": "0.94 eV, 84% of their mean size (0.08 eV without RPBE)", "signs": "agree"}, "rates": {"about": "By transition-state theory, at kT/h over the highest in free energy of the top and the two sides, with no tunnelling, diffusion or count of equivalent paths. Where two fragments meet, a constant is per site, and is to be multiplied by both coverages. The adsorbate's atoms vibrate harmonically on a rigid slab, with imaginary modes and those under 50 cm⁻¹ raised to that, which understates the entropy of what is loosely bound. They leave out the layer's own vibrations and the entropy of its arrangements. The products apart have no energy here, so no rise to them is counted.", "°C": [200, 300, 400], "forward": {"rev-vdW-DF2_zero_point_change_to_the_top_eV": -0.13, "rev-vdW-DF2_prefactor_over_the_top_at_300_°C_per_s": "5.9e+12", "log10_rate_constant_per_s": {"rev-vdW-DF2": [7.2, 8.2, 9.0], "r²SCAN+rVV10": [8.3, 9.1, 9.7], "optB88-vdW": [6.1, 7.3, 8.2], "RPBE": [5.7, 7.0, 7.9], "range": [2.6, 2.1, 1.8], "range_without_RPBE": [2.2, 1.8, 1.5]}}, "from_the_gas": {"about": "Of an ideal gas that is trapped at every collision, and then either leaves or takes this step, on 15 sites a nm². It assumes a free way to where the path begins, which may be a ready hole in the layer, so the real chance may be orders of magnitude lower.", "collisions_per_site_and_s_at_10_Pa": [9000.0, 8200.0, 7600.0], "log10_chance_per_collision_if_the_way_in_is_free": {"rev-vdW-DF2": [0.0, 0.0, 0.0], "r²SCAN+rVV10": [0.0, 0.0, 0.0], "optB88-vdW": [0.0, 0.0, 0.0], "RPBE": [-21.9, -19.1, -17.1], "range": [21.9, 19.1, 17.1], "range_without_RPBE": [0.0, 0.0, 0.0]}}}, "in_rev-vdW-DF2": {"apart": {"chd*": "C to 1 Ir (×4)", "H*": "H to 1 Ir"}, "along_the_path": {"before": {"eV_against_the_top_on_the_structures_mesh": -0.53, "parting_C10–H12_Å": 1.13, "bonded": "C to 1 Ir (×4)"}, "top": {"eV_against_the_top_on_the_structures_mesh": 0.0, "parting_C10–H12_Å": 1.51, "bonded": "C to 1 Ir (×5); H to 1 Ir"}, "after": {"eV_against_the_top_on_the_structures_mesh": -0.65, "parting_C10–H12_Å": 2.52, "bonded": "C to 1 Ir (×5); H to 3 Ir"}}, "at_the_top": {"bonds_to_the_slab_Å": {"C1–Ir(s)": [2.18], "C3–Ir(s)": [2.23], "C5–Ir(s)": [2.11], "C10–Ir(s)": [2.34], "H12–Ir(s)": [1.61], "C13–Ir(s)": [2.15]}, "own_bonds_Å": {"C1–C3": 1.47, "C3–C5": 1.5, "C5–C7": 1.52, "C7–C10": 1.51, "C1–C13": 1.44, "C10–C13": 1.49}, "bader_charge_e": -0.18, "bader_charges_e": {"C1": -0.08, "C3": -0.08, "C5": -0.08, "C7": 0.06, "C10": -0.06, "C13": -0.07}, "work_function_eV": {"the_layer_alone": 4.14, "with_it": 3.98}, "wavenumbers_cm-1": "741i 166 173 202 236 353 376 407 450 517 556 562 605 786 807 836 847 896 908 923 970 1004 1058 1074 1128 1156 1174 1226 1278 1305 1322 1351 1372 1399 2163 2833 2908 2919 2980 3023 3041 3074", "to_the_nearest_spectators_Å": ["H6–H(l) 1.79", "H14–H(l) 1.87", "H9–H(l) 1.90"], "structure_Å": "C1 0.00 0.00 1.93; H2 0.95 -0.44 2.25; C3 -0.10 1.47 1.87; H4 0.60 2.01 2.53; C5 -1.53 1.94 1.87; H6 -1.62 2.96 2.23; C7 -2.50 1.07 2.65; H8 -2.18 1.03 3.72; H9 -3.50 1.54 2.64; C10 -2.53 -0.36 2.15; H11 -3.04 -1.04 2.86; H12 -3.84 -0.57 1.41; C13 -1.15 -0.87 1.90; H14 -0.99 -1.91 2.20; Ir(s) -0.52 -0.53 -0.13; Ir(s) 0.76 1.89 -0.14; Ir(s) -1.93 1.94 -0.20; Ir(s) -3.25 -0.47 -0.08; H(l) -0.25 4.08 2.50; H(l) 0.58 -2.88 2.50; H(l) -5.29 1.03 2.27"}}, "notes": ["In RPBE the reactant lies above the free molecule at this structure, so barriers and rates from that state mean little there."], "doubts": ["The barrier to getting through the layer from the gas has no estimate here, and may be what limits this step."], "run_times": ["a search for a fragment's layers with the learned potential PET-MAD (152 atoms): 3,305 s on 16 vCPUs (AMD EPYC).", "anneals by molecular dynamics, and relaxations with a learned potential, and not DFT (120 atoms): 92 s on one shared H100.", "relaxations with a learned potential, and not DFT (120 atoms): 2 s on one shared H100.", "rev-vdW-DF2 relaxation of a slab in our DFT code, 5 runs (120 atoms): 122 to 184 s each on 16 vCPUs (AMD EPYC, Intel Xeon).", "rev-vdW-DF2 single point on a slab in our DFT code, with a search for lower electronic states, 4 runs (120 to 134 atoms): 62 to 714 s each on 16 vCPUs (AMD EPYC).", "a search for a fragment's poses with the learned potential PET-MAD (110 atoms): 284 s on 16 vCPUs (AMD EPYC).", "a search for a step's saddles with the learned potential PET-MAD, 2 runs (110 to 134 atoms): 850 to 2,054 s each on 16 vCPUs (AMD EPYC, Intel Xeon).", "a search for a fragment's poses among spectators with the learned potential PET-MAD (134 atoms): 533 s on 16 vCPUs (AMD EPYC).", "rev-vdW-DF2 search for a saddle and its ends in our DFT code, with the learned potential PET-MAD choosing the steps (134 atoms): 880 s on 16 vCPUs (AMD EPYC).", "r²SCAN+rVV10 single point on a slab in our DFT code, with a search for lower electronic states, 2 runs (120 to 134 atoms): 262 to 332 s each on 16 vCPUs (AMD EPYC).", "optB88-vdW single point on a slab in our DFT code, with a search for lower electronic states, 2 runs (120 to 134 atoms): 81 to 84 s each on 16 vCPUs (AMD EPYC).", "RPBE single point on a slab in our DFT code, with a search for lower electronic states, 2 runs (120 to 134 atoms): 69 to 95 s each on 16 vCPUs (AMD EPYC).", "rev-vdW-DF2 force constants of an adsorbate by finite differences in our DFT code, 3 runs (134 atoms): 521 to 817 s each on 16 vCPUs (AMD EPYC)."]}